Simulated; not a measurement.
{"formula": "Ag2Sn3Se8", "space_group": "C2/m", "property": "Mössbauer parameters", "of": {"nucleus": "119Sn"}, "method": {"name": "r²SCAN+rVV10", "program": "dft", "known_error": "In our tests its isomer shifts missed 27 measured ones by 0.12 mm/s on average, and its splittings were typically a quarter off, and too large for tin(II)."}, "notes": ["The parameters are for atoms at rest. Velocities are for the γ ray of 23.87 keV. The splitting has the sign of eQVzz, for the excited level's tabulated quadrupole moment Q of −132 mb (Stone, IAEA, INDC(NDS)-0833, 2021). A site's number counts its element's sites in the structure's order.", "The isomer shift is against CaSnO₃ or SnO₂, from the density at the nucleus by a straight line that is fitted to the measured shifts of 27 sites. How well it ranks similar crystals hasn't been tested.", "Spin–orbit coupling is left out, which can move the gradients at and beside Sn. In our tests it moved some heavy elements' by next to nothing, and Bi's in Bi₂Se₃ by over half."], "values": {"sites": {"Sn1": {"isomer_shift_mm_per_s": 1.51, "quadrupole_splitting_mm_per_s": 0.33, "Vzz_1e21_V_per_m2": -3.81, "asymmetry": 0.44, "Vzz_axis": "at 15° to its shortest bond (to Se)"}, "Sn2": {"isomer_shift_mm_per_s": 1.46, "quadrupole_splitting_mm_per_s": -0.5, "Vzz_1e21_V_per_m2": 6.02, "asymmetry": 0.0, "Vzz_axis": "towards a neighbouring Se"}}, "mean_isomer_shift_mm_per_s": 1.48}, "structure": {"cell": {"a": 12.834, "b": 7.585, "c": 6.916, "beta": 98.38}, "sites": [["Ag", "4i", 0.2854, 0, 0.9409], ["Sn", "2a", 0, 0, 0], ["Sn", "4h", 0, 0.2525, 0.5], ["Se", "4i", 0.1204, 0, 0.3544], ["Se", "4i", 0.3804, 0, 0.6189], ["Se", "8j", 0.1301, 0.2328, 0.8527]], "relaxed_in": "r²SCAN+rVV10", "starting_structure": "a calculated one from the Alexandria database"}, "ground_state": {"method": "r²SCAN+rVV10", "program": "dft", "energy_above_hull_meV_per_atom": 92, "magnetic_order": "none"}, "notes_on_the_results": {"notes": ["By Löwdin's projections, Sn1's valence shell holds 1.29 s and 2.07 p electrons, of which the p orbital along the axis of Vzz holds 0.70 electrons, and the two across it 0.68 each on average; Sn2's valence shell holds 1.27 s and 2.07 p electrons, of which the p orbital along the axis of Vzz holds 0.68 electrons, and the two across it 0.69 each on average. These counts move charge from anions to cations, so they compare only between sites with like neighbours, and to about 0.03 electron. In our tests an imbalance of under 0.2 electron followed the gradient poorly. In a few test crystals an s electron was worth about +3.6 mm/s of shift, and a p electron −0.4."]}, "run_times": {"this_property": ["r²SCAN+rVV10 single point with electric field gradients, 2 runs (13 atoms): 20 s (288 k-points) and 31 s (560 k-points) on 16 vCPUs (AMD EPYC).", "r²SCAN+rVV10 single point (13 atoms, 288 k-points): 29 s on 16 vCPUs (AMD EPYC).", "Together these used 21 vCPU-minutes."]}}